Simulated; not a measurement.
{"formula": "Mg8Zn2Ga3", "space_group": "Cmmm", "property": "relaxed structure and formation energy", "method": {"name": "r²SCAN", "program": "dft", "known_error": "On alloys and other crystals with few anions or none in our tests, it missed measured formation enthalpies by 0.05 eV per atom and volumes by 1.5% on average. Its competing phases and elements may have used any of our builds. Put on one zero, their energies agreed within 0.13 meV per atom in nine of ten, but about one magnetic run in fifty ended in another state."}, "notes": ["A learned potential took the relaxation's first steps, and DFT finished it. No distortion of lower symmetry was looked for, except any that an order of spins or orbitals brings, so the crystal may be unstable against one.", "The hull is built from a list of measured and predicted phases of these elements, in the same method. Most of those were relaxed by a learned potential and then loosely by DFT, which in a few left the potential's cell as it was.", "The states at the Fermi level are averaged over about 0.1 eV.", "A label such as Mg1 counts that element's sites, in the structure's order.", "The formation energy is relative to hcp Mg, hcp Zn and α-Ga.", "Our list of phases has no other structure of this formula, so none was compared."], "structure": {"cell": {"a": 9.212, "b": 12.796, "c": 4.627}, "sites": [["Mg", "4i", 0, 0.1292, 0], ["Mg", "4i", 0, 0.37, 0], ["Mg", "8q", 0.2403, 0.1281, 0.5], ["Zn", "4j", 0, 0.2552, 0.5], ["Ga", "2c", 0.5, 0, 0.5], ["Ga", "4g", 0.2456, 0, 0]], "relaxed_in": "r²SCAN", "before_relaxation": {"source": "a calculated one from the Alexandria database", "space_group": "Cmmm", "cell": {"a": 9.22, "b": 13.084, "c": 4.642}, "sites": [["Mg", "4i", 0, 0.128, 0], ["Mg", "4i", 0, 0.3672, 0], ["Mg", "8q", 0.24, 0.1283, 0.5], ["Zn", "4j", 0, 0.2532, 0.5], ["Ga", "2c", 0.5, 0, 0.5], ["Ga", "4g", 0.2494, 0, 0]]}}, "values": {"formation_energy_eV_per_atom": -0.046, "energy_above_hull_meV_per_atom": 104, "cohesive_energy_eV_per_atom": 1.98, "band_gap_eV": 0.0, "states_at_fermi_level_per_eV_per_atom": 0.38, "unenhanced_sommerfeld_coefficient_mJ_per_K2_per_mol_of_atoms": 0.89, "density_g_per_cm3": 3.25, "volume_Å3_per_atom": 20.98, "magnetic_order": "none", "dimensions_of_bonding": 3, "is_polar": false, "nearest_neighbours_Å": {"Mg–Zn": 2.74, "Mg–Ga": 2.8}, "neighbours": {"Mg1": "2 Ga at 2.80 Å, 2 Zn at 2.82 Å and 6 Mg (1 at 3.08, 4 at 3.20 and 1 at 3.31 Å)", "Mg2": "2 Zn at 2.74 Å, 4 Ga (2 at 2.85 and 2 at 2.87 Å) and 6 Mg (1 at 3.08 and 5 at 3.33 Å)", "Mg3": "2 Zn at 2.75 and 2.82 Å, 3 Ga (2 at 2.84 and 1 at 2.90 Å) and 6 Mg at 3.13 to 3.33 Å", "Zn": "8 Mg (2 at 2.74, 2 at 2.75 and 4 at 2.82 Å) and 1 Ga at 3.13 Å", "Ga1": "8 Mg (4 at 2.85 and 4 at 2.90 Å), 2 Zn at 3.13 Å and 4 Ga at 3.29 Å", "Ga2": "8 Mg (2 at 2.80, 4 at 2.84 and 2 at 2.87 Å) and 2 Ga at 3.29 Å"}, "lowest_mixture_of_other_formulas": [{"formula": "Mg5Ga2", "space_group": "Ibam", "share_of_atoms": 0.538, "formation_energy_eV_per_atom": -0.142, "structure_is_from": "the Materials Project"}, {"formula": "Mg2Ga", "space_group": "P-62c", "share_of_atoms": 0.231, "formation_energy_eV_per_atom": -0.154, "structure_is_from": "the Materials Project"}, {"formula": "MgZn2", "space_group": "P6_3/mmc", "share_of_atoms": 0.231, "formation_energy_eV_per_atom": -0.165, "structure_is_from": "the Materials Project"}], "energy_above_that_mixture_meV_per_atom": 104}, "notes_on_the_results": {"notes": ["No moments survive from a start with parallel spins."]}, "run_times": {"relaxation_and_ground_state": ["The learned potential PET-MAD, first guess at the structure, which DFT may not use (13 atoms): 15 s on 4 vCPUs (Intel Xeon).", "r²SCAN single point, 3 runs (13 atoms): from 14 s (120 k-points, light settings) to 34 s (32 k-points, spin-polarised) on 4 vCPUs (Intel Xeon), summing to 72 s.", "r²SCAN single point (13 atoms, 336 k-points): 8 s on 16 vCPUs (AMD EPYC).", "r²SCAN relaxation (13 atoms, 128 k-points, 4 steps): 25 s on 16 vCPUs (Intel Xeon).", "r²SCAN single point with band energies (13 atoms, 180 k-points, bands at 166 k-points): 13 s on 16 vCPUs (AMD EPYC).", "Together these used 18 vCPU-minutes."]}}